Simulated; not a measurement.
{"formula": "CaThRh4", "space_group": "F-43m", "property": "orbital make-up of the electronic states", "method": {"name": "r²SCAN, with Löwdin's projections of the states", "program": "our DFT code", "known_error": "In our tests on 61 crystals, our DFT code and VASP agreed within 0.05 eV on a centre and 1 point on a share nine times in ten, but another choice of orbitals often changes a share by 10 to 60% of itself, and typically moves a centre by 0.1 eV, or by 0.3 for an early metal's d and 0.7 for a metal's p."}, "notes": ["Our DFT code projects the states on free atoms' orbitals, made orthogonal by Löwdin's method, and our own script averages over energy, so counts and shares are approximate.", "A shell's centre is the mean energy of the middle 80% of its filled states, over all its element's atoms, and its marks are the means around their 10% and 90% points. Its count includes its share of the bonds, so a formally empty shell has one too.", "Energies are from the Fermi level, and states are counted down to −12 eV, or −17 for Th 6d. A shell may have gaps between its marks, so its centre is a mean and needn't be a level. Weight in a distant band can pull a mark far out, and the centre too.", "Densities of states are of both spins, and are converged to about 5%, except beside narrow peaks and in dips. Those at the Fermi level are averaged over about 0.1 eV, so beside a steep edge they take in its tail.", "The rest of the states lies in shells that aren't named, such as most elements' outer s, or in no orbital, as between the atoms. Most metals' empty p shells aren't projected on, so their neighbours' counts and shares take in part of that weight.", "The empty d shell of Ca is projected on for the shares, and not for the counts.", "The d shells of Ca and Th are wide enough to take in part of the neighbours' states, so their weight in the filled states and at the Fermi level can be too high.", "The f shell of Th is empty in the free atom, so its count is mixed in from other states, and its weight in the filled states and at the Fermi level depends much on the projection.", "These states are calculated without spin–orbit coupling, which would split Th 5f and Th 6d."], "values": {"filled_shells": {"Th 6d": {"electrons_per_atom": 3.0, "centre_eV": -2.62, "lower_mark_eV": -4.3, "upper_mark_eV": -0.6}, "Th 5f": {"electrons_per_atom": 0.6, "centre_eV": -1.84, "lower_mark_eV": -3.7, "upper_mark_eV": -0.5}, "Rh 4d": {"electrons_per_atom": 8.3, "centre_eV": -2.43, "lower_mark_eV": -4.2, "upper_mark_eV": -0.7}}, "states_at_the_fermi_level_per_eV_per_atom": 0.51, "mean_states_per_eV_per_atom_in_ranges_from_the_fermi_level": {"−1.5 to 0 eV": 1.35, "−0.3 to 0 eV": 0.73, "0 to 0.3 eV": 0.41, "0 to 1.5 eV": 0.55}, "shares_at_the_fermi_level_percent": {"Rh 4d": 64, "Th 6d": 19, "Ca 3d": 4, "Th 5f": 3, "the rest": 9}, "states_at_the_fermi_level_per_eV_per_atom_of_its_element": {"Ca 3d": 0.13, "Th 6d": 0.59, "Th 5f": 0.092, "Rh 4d": 0.49}}, "structure": {"cell": {"a": 7.558}, "sites": [["Ca", "4a", 0, 0, 0], ["Th", "4c", 0.25, 0.25, 0.25], ["Rh", "16e", 0.6254, 0.6254, 0.6254]], "relaxed_in": "r²SCAN", "starting_structure": "a calculated one from the Open Quantum Materials Database"}, "ground_state": {"method": "r²SCAN", "program": "our DFT code", "energy_above_hull_meV_per_atom": 0, "magnetic_order": "none"}, "notes_on_the_results": {"notes": ["Within 1.5 eV of the Fermi level the density of states, per eV and atom and averaged over about 0.1 eV, is highest (2.74) at −1.00 eV. It stays above half of that from −1.28 to −0.78 eV. Within 1.5 eV of the Fermi level it is lowest (0.25) at +1.15 eV."]}, "run_times": {"this_property": ["Our DFT code, r²SCAN single point with density of states, 2 runs (6 atoms, 8×8×8 k-mesh, 15×15×15 k-mesh for the density of states): 36 to 37 s each on 4 vCPUs (Intel Xeon).", "Of these, the runs added for the analysis of the shells (methods run: r²SCAN) used 2.5 vCPU-minutes.", "Of these, the runs added for the analysis of the Fermi level (methods run: r²SCAN) used 2.4 vCPU-minutes.", "A calculation may also rest on runs that weren't added for it."]}}